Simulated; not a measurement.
{"formula": "BaGdFe2O5", "space_group": "Pmma", "property": "Bader charges", "method": {"name": "r²SCAN+U (U = 2.5 eV on Fe), with Bader's analysis of the density", "program": "our DFT code", "known_error": "In our tests on over 100 crystals, our DFT code's and VASP's mean charges of an element differed by 0.01 e in the median, and by about 0.3 e at most, in perchlorates, where our DFT code's match a calculation with all the electrons."}, "notes": ["Sites are numbered by element in the order of the structure's list, and are given only where an element's atoms differ by 0.05 e or more.", "A Bader charge is not an oxidation state: in a salt it's usually smaller, and in an alloy it also counts how the atoms share the space.", "Our own script averages the atoms' charges, and gives any maximum of the density on a bond between two like atoms of a non-metal or metalloid to those atoms.", "The remaining notes are on the crystal's structure and ground state.", "In our tests on oxides, the gap in r²SCAN with a U missed measured ones by 0.5 eV on average, and was about as often too wide as too narrow.", "r²SCAN+U can choose the wrong magnetic order, or give one to a crystal that really has none."], "caution": "The crystal's structure or ground state is in some doubt; see the notes after the results.", "structure": {"cell": {"a": 8.117, "b": 3.861, "c": 7.597}, "sites": [["Ba", "2a", 0, 0, 0], ["Gd", "2c", 0, 0, 0.5], ["Fe", "2f", 0.25, 0.5, 0.2529], ["Fe", "2f", 0.25, 0.5, 0.7326], ["O", "2e", 0.25, 0, 0.3114], ["O", "2e", 0.25, 0, 0.6811], ["O", "2f", 0.25, 0.5, 0.0046], ["O", "4j", 0.0131, 0.5, 0.3087]], "relaxed_in": "r²SCAN+U (U = 2.5 eV on Fe)", "starting_structure": "a measured one from the Crystallography Open Database"}, "values": {"mean_charges_e": {"Ba": 1.56, "Gd": 2.16, "Fe": 1.58, "O": -1.38}, "charges_of_unlike_sites_e": {"Fe1": 1.77, "Fe2": 1.38}, "mean_basin_volumes_Å3": {"Ba": 22.2, "Gd": 13.9, "Fe": 9.3, "O": 12.9}}, "ground_state": {"method": "r²SCAN+U", "program": "our DFT code", "energy_above_hull_meV_per_atom": 12, "magnetic_order": "antiferromagnetic"}, "notes_on_the_results": {"notes": ["The remaining notes are on the crystal's structure and ground state.", "The lowest calculated mixture of competing phases rests on the fitted energy of Fe, with which that metal's compounds are usually off by 0.1 eV for each of its atoms, and seldom by over 0.3. Alloys and other metal-rich compounds of Fe are left out in r²SCAN+U, and one of them might lower the mixture."]}, "run_times": {"this_property": ["Our DFT code, r²SCAN+U single point with Bader charges (36 atoms, 96 k-points, spin-polarised): 2.2 min on 16 vCPUs (AMD EPYC)."]}}